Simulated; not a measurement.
{"formula": "CsMo3Br3Cl4", "space_group": "P-31c", "property": "spin–orbit splittings at the band edges", "method": {"name": "r²SCAN with spin–orbit coupling", "program": "dft", "known_error": "In our tests on 11 semiconductors with no atom heavier than tellurium, r²SCAN's split-off energies were typically 5% under the measured ones (in Carrier and Wei, arXiv:cond-mat/0403409), while its gaps are usually too narrow, and its spin splittings have had only one test against measurement (Sakano et al., arXiv:1205.3005)."}, "notes": ["The bands, and so the gap, were made self-consistent with spin–orbit coupling, with no atom moved.", "The crystal has an inversion, which with time reversal keeps every level twofold, so no band's spins are split.", "Coordinates of k are in the reciprocal axes of the conventional cell.", "The remaining notes are on the crystal's structure and ground state.", "In our tests on five chlorides and bromides, the gap in r²SCAN with a U was up to 1.5 eV too narrow.", "A U works against bonds between atoms of Mo or W, and favours moments in their place: in our tests with r²SCAN, it removed the pairs of MoO₂'s measured structure, and took the real La₂Mo₂O₇ from 9 to 67 meV per atom above the hull. This crystal has such bonds, so its energy above the hull is probably too high."], "caution": "The crystal's structure or ground state is in some doubt; see the notes after the results.", "values": {"r²SCAN_gap_without_the_coupling_eV": 2.92, "r²SCAN_gap_with_the_coupling_eV": 2.9, "valence_top_at": "near k = (0.67, −0.33, 0.42)", "conduction_bottom_at": "near k = (0.46, 0.08, 0.29)", "valence_spin_splitting_meV": 0, "valence_spin_splitting_coefficient_α_eV_Å": 0, "conduction_spin_splitting_meV": 0, "conduction_spin_splitting_coefficient_α_eV_Å": 0}, "structure": {"cell": {"a": 10.009, "c": 14.716}, "sites": [["Cs", "2b", 0, 0, 0], ["Cs", "2c", "1/3", "2/3", 0.25], ["Mo", "12i", 0.1825, 0.5172, 0.678], ["Br", "12i", 0.043, 0.3525, 0.0838], ["Cl", "4f", "1/3", "2/3", 0.5438], ["Cl", "12i", 0.0472, 0.3759, 0.8205]], "relaxed_in": "r²SCAN+U+rVV10 (U = 2.7 eV on Mo)", "starting_structure": "a calculated one from the Materials Project"}, "ground_state": {"method": "r²SCAN+U+rVV10", "program": "dft", "energy_above_hull_meV_per_atom": 269, "magnetic_order": "none"}, "notes_on_the_results": {"notes": ["Without the coupling, neither edge is a threefold level that lies clear of the other bands, so no split-off energy is given.", "The remaining notes are on the crystal's structure and ground state.", "The crystal's relaxation began in space group P31c with 44 atoms in the primitive cell, and ended within 0.03 Å of the higher symmetry of space group P-31c.", "The lowest calculated mixture of competing phases rests on the fitted energy of Mo, with which that metal's compounds are usually off by 0.1 eV for each of its atoms, and seldom by over 0.3. Alloys and other metal-rich compounds of Mo are left out in r²SCAN+U+rVV10, and one of them might lower the mixture."]}, "run_times": {"this_property": ["r²SCAN single point (44 atoms, 12 k-points): 56 s on 4 vCPUs (AMD EPYC).", "r²SCAN single point (44 atoms, 48 k-points): 49 s on 16 vCPUs (AMD EPYC).", "r²SCAN single point with band energies, 3 runs (44 atoms, 12 k-points): from 81 s (bands at 12 k-points) to 2.3 min (bands at 20 k-points) on 16 vCPUs (AMD EPYC), summing to 6.0 min.", "r²SCAN+SOC single point with band energies (44 atoms, 12 k-points, with a search for the band edges): 2.0 h on 16 vCPUs (AMD EPYC).", "Together these used 34 vCPU-hours."]}}